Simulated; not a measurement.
{"formula": "KAg2MnCl6", "space_group": "P1", "property": "relaxed structure and formation energy", "method": {"name": "r²SCAN+U+rVV10 (U = 1.7 eV on Mn)", "program": "dft", "known_error": "On oxides and halides with a U in our tests, it missed measured formation enthalpies by 0.03 eV per atom and volumes by 2% on average. Its competing phases and elements may have used any of our builds. Put on one zero, their energies agreed within 0.13 meV per atom in nine of ten, but about one magnetic run in fifty ended in another state."}, "notes": ["The hull is built from a list of measured and predicted phases of these elements, in the same method. Most of those were relaxed by a learned potential and then loosely by DFT, which in a few left the potential's cell as it was.", "The energies of the metals with a U, and of O₂, F₂ and Cl₂, each have a shift that is fitted to measured formation enthalpies.", "The states at the Fermi level are averaged over about 0.1 eV.", "A label such as Ag1 counts that element's sites, in the structure's order.", "The formation energy is relative to bcc K, fcc Ag, Mn's fitted energy and Cl₂'s fitted energy.", "Our list of phases has no other structure of this formula, so none was compared.", "r²SCAN+U+rVV10 can choose the wrong magnetic order, or give one to a crystal that really has none."], "caution": "Some of these results are doubtful; see the notes after them.", "values": {"formation_energy_eV_per_atom": -1.203, "energy_above_hull_meV_per_atom": 45, "band_gap_eV": 0.0, "states_at_fermi_level_per_eV_per_atom": 0.19, "unenhanced_sommerfeld_coefficient_mJ_per_K2_per_mol_of_atoms": 0.45, "density_g_per_cm3": 3.56, "volume_Å3_per_atom": 24.36, "magnetic_order": "ferrimagnetic", "kind_of_order_is_decided_in_this_method": true, "net_moment_μB_per_formula_unit": 4.0, "dimensions_of_bonding": 3, "is_polar": true, "nearest_neighbours_Å": {"Mn–Cl": 2.51, "Ag–Cl": 2.53, "K–Cl": 2.98}, "neighbours": {"K": "6 Cl at 2.98 to 3.23 Å [KCl₆ octahedron, angles 74 to 111°; 1 more Cl at 3.93 Å]", "Ag1": "6 Cl at 2.53 to 2.85 Å [AgCl₆ octahedron, uneven bonds, angles 78 to 100°]", "Ag2": "6 Cl at 2.56 to 2.79 Å [AgCl₆ octahedron, angles 76 to 102°]", "Mn": "6 Cl at 2.51 to 2.59 Å [MnCl₆ octahedron, angles 81 to 101°]", "Cl1, Cl4, Cl5 and Cl6": "1 Mn at 2.51 to 2.57 Å, 2 Ag at 2.56 to 2.85 Å and 1 K at 2.98 to 3.23 Å", "Cl2 and Cl3": "2 Ag at 2.53 to 2.79 Å, 1 Mn at 2.57 to 2.59 Å and 1 K at 2.98 to 3.00 Å"}, "shortest_distances_of_other_pairs_Å": {"Ag–Mn": 3.53, "K–Ag": 3.66}, "lowest_mixture_of_other_formulas": [{"formula": "K2AgMnCl6", "space_group": "P2_1/c", "share_of_atoms": 0.5, "formation_energy_eV_per_atom": -1.588, "structure_is_from": "our own calculations"}, {"formula": "Ag3Cl4", "space_group": "P-1", "share_of_atoms": 0.35, "formation_energy_eV_per_atom": -0.596, "structure_is_by_analogy": true}, {"formula": "MnCl2", "space_group": "R-3m", "share_of_atoms": 0.15, "formation_energy_eV_per_atom": -1.635, "structure_is_from": "the Materials Project"}], "energy_above_that_mixture_meV_per_atom": 45}, "structure": {"cell": {"a": 6.709, "b": 7.298, "c": 6.657, "alpha": 90.21, "beta": 118.21, "gamma": 117.71}, "sites": [["K", "1a", 0, 0, 0], ["Ag", "1a", 0.3959, 0.5905, 0.1948], ["Ag", "1a", 0.4242, 0.1383, 0.7014], ["Mn", "1a", 0.0374, 0.5678, 0.5155], ["Cl", "1a", 0.2281, 0.3648, 0.4376], ["Cl", "1a", 0.3062, 0.8373, 0.3587], ["Cl", "1a", 0.4607, 0.8203, 0.9214], ["Cl", "1a", 0.5815, 0.3685, 0.1224], ["Cl", "1a", 0.9272, 0.8533, 0.5395], ["Cl", "1a", 0.8872, 0.3533, 0.7623]], "relaxed_in": "r²SCAN+U+rVV10 (U = 1.7 eV on Mn)", "before_relaxation": {"source": "a calculated one from the Alexandria database", "space_group": "P1", "cell": {"a": 6.588, "b": 6.996, "c": 7.03, "alpha": 91.02, "beta": 114.45, "gamma": 112.09}, "sites": [["K", "1a", 0, 0, 0], ["Ag", "1a", 0.435, 0.6187, 0.162], ["Ag", "1a", 0.465, 0.1874, 0.7685], ["Mn", "1a", 0.0197, 0.5327, 0.5137], ["Cl", "1a", 0.1665, 0.2931, 0.4655], ["Cl", "1a", 0.1659, 0.7136, 0.2926], ["Cl", "1a", 0.4313, 0.7976, 0.8412], ["Cl", "1a", 0.5607, 0.3067, 0.1563], ["Cl", "1a", 0.8572, 0.7638, 0.5371], ["Cl", "1a", 0.8821, 0.3447, 0.7361]]}}, "notes_on_the_results": {"notes": ["DFT reaches this structure both by itself and after a learned potential has taken the relaxation's first steps. No distortion of lower symmetry was looked for, except any that an order of spins or orbitals brings, so the crystal may be unstable against one.", "The crystal's relaxation moved far from the starting structure.", "Through its 6 Cl, Ag1 shares edges with 3 Mn, and corners with 6 Ag (Ag–Cl–Ag 127 to 155°). Through its 6 Cl, Ag2 shares a face with 1 Mn, and corners with 6 Ag (Ag–Cl–Ag 127 to 155°) and 3 Mn. Through its 6 Cl, Mn shares a face with 1 Ag, edges with 3 Ag, and corners with 3 Ag. That count leaves out K.", "Occupations of the d shells' natural orbitals, out of 1 for each spin, with U = 1.7 eV on Mn: Mn, majority 1.00 × 3, 0.99 × 2 and minority 0.09 × 2, 0.03, 0.02 × 2.", "The electrons with a U may settle in several states, and this is the lowest that a search found in this cell.", "It has no gap, as the valence and conduction bands overlap, by at least 0.35 eV.", "The crystal comes out as a metal with its U, which suits insulators: a U favours moments, and an order of charges or orbitals that would open a gap can be missed."]}, "run_times": {"relaxation_and_ground_state": ["The learned potential PET-OMat, first guess at the structure, which DFT may not use (10 atoms): 7 s on 4 vCPUs (AMD EPYC).", "r²SCAN+U+rVV10 single point, 6 runs (10 atoms, spin-polarised): from 12 s to 20 s (both of those: 3×3×3 k-mesh, light settings) on 4 vCPUs, summing to 1.7 min.", "r²SCAN+U+rVV10 single point, 45 runs (spin-polarised): from 6 s (10 atoms, 80 k-points, light settings) to 2.0 min (20 atoms, 192 k-points) on 16 vCPUs, summing to 17 min.", "r²SCAN+U+rVV10 search for the lowest filling of the orbitals, 3 runs (10 atoms, 12 k-points, spin-polarised, light settings): 18 to 20 s each on 4 vCPUs (AMD EPYC), summing to 57 s.", "r²SCAN+U+rVV10 relaxation, 6 runs (spin-polarised): from 18 s (10 atoms, 36 k-points, 11 steps) to 3.9 min (20 atoms, 48 k-points, 14 steps) on 16 vCPUs, summing to 7.2 min.", "r²SCAN+U+rVV10 single point with band energies, 3 runs (10 atoms, 384 k-points, spin-polarised): from 62 s (bands at 14 k-points) to 68 s (bands at 484 k-points) on 16 vCPUs, summing to 3.3 min.", "Together these used 7.4 vCPU-hours."]}}